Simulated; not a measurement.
{"material": "amorphous Si₂₆Ge₂₄Te₂₆Se₂₄", "family": "selector and phase-change alloys", "design": {"base": "Ge", "second": "Te", "second_percent": 26, "third": "Se", "third_percent": 24, "fourth": "Si", "fourth_percent": 26}, "nominal_atomic_percent": {"Ge": 24.0, "Se": 24.0, "Si": 26.0, "Te": 26.0}, "method": "One cell of this glass, which learned potentials quenched from the melt and DFT then relaxed. One cell's values scatter about the glass's. The melts were cooled under a load, which was chosen to bring six trial glasses near their measured densities. So fast a quench leaves more disorder than a real glass has, and the composition may really crystallise or unmix. VASP then calculated the cells in r²SCAN+rVV10 at one k-point, without spin. A cell counts as relaxed if no force is over 0.15 eV/Å. A learned potential proposes how the ions follow a strain or a field, and directions in which it slides are pinned. That can leave one cell's modulus a fifth too high. The moduli are Voigt's averages, an upper bound. Neighbours are counted within 0.4 Å of the sum of their covalent radii but not across four-membered rings, and their means are over the atoms. The mean bond length averages each kind of bond's median. The formation energy is from the elements' crystals and molecules, whose runs had their own cutoff and k-meshes, with no correction. The electrons' responses are plain r²SCAN's. The spectrum is of independent electrons on a finer mesh, with the empty bands raised by HSE06's shift. Tauc's line is fitted where α is 100,000 to 400,000 per cm. The index is at 1550 nm, from that spectrum alone. The index leaves out the defects' absorption, below the Tauc gap or under 0.25 eV in r²SCAN. A nearly gapless cell's index can be a fifth from the others'.", "check_against_measurements": {"summary": "Against measurements on chalcogenide films and glasses, this method's mean error, and its root-mean-square error in a change, were: density 3% low and 4% (32 cases, and 1 with no value); Young's modulus 14% low and 20% (32 cases); index 7% high and 11% (18 cases); dielectric constant κ 4% high and 24% (8 cases, and 2 with no value); Tauc gap 22% low and 29% (27 cases). Over amorphous materials of all sorts, they were 1% high and 2% for 50 bond lengths, and 1% high and 13% for 53 coordination numbers. Between like materials the Tauc gap did no better than predicting no change. There were too few cases to judge dielectric constant κ. No formation energy or thermal conductivity was compared.", "properties": {"density": {"bar": "met", "least_change_taken_as_resolved": "10%"}, "Young's modulus": {"bar": "missed, with an error in a change of 20%, against a bar of 13% and 44% for predicting no change", "least_change_taken_as_resolved": "22%"}, "refractive index": {"bar": "missed, with an error in a change of 11%, against a bar of 3.5% and 22% for predicting no change", "least_change_taken_as_resolved": "13%"}, "mean bond length": {"bar": "missed, with an error in a change of 2.7% among films, against a bar of 2% and 22% for predicting no change", "least_change_taken_as_resolved": "4%"}, "mean coordination number": {"bar": "missed, with an error in a change of 13% (15% among films), against a bar of 10% and 69% for predicting no change", "least_change_taken_as_resolved": "17%"}}, "failed": {"Tauc gap, between like materials": "an error in a change of 29%, against a bar of 9% and 24% for predicting no change"}}, "atoms_in_the_cell": {"Ge": 24, "Se": 24, "Si": 26, "Te": 26}, "density_g_per_cm3": 4.262, "youngs_modulus_gpa": 25.328, "mean_coordination": 3.0, "mean_bond_length_angstrom": 2.473, "formation_energy_ev_per_atom": -0.065, "static_dielectric_constant": 12.307, "refractive_index": 3.165, "tauc_gap_ev": 1.006, "bulk_modulus_gpa": 21.262, "shear_modulus_gpa": 9.731, "electronic_dielectric_constant": 9.053, "hse06_gap_between_levels_at_gamma_ev": 0.94, "failures": [], "structure_from_the_learned_potential": {"cubic_cell_side_angstrom": 14.345, "positions_angstrom": {"Ge": [[12.069, 0.499, 4.396], [3.219, 5.853, 4.55], [12.189, 4.887, 1.157], [10.992, 8.836, 8.553], [12.851, 6.14, 13.471], [5.983, 1.499, 7.199], [6.461, 13.901, 13.192], [10.317, 11.004, 4.75], [11.125, 9.026, 6.046], [1.109, 5.356, 5.65], [9.253, 3.481, 7.568], [13.237, 9.676, 8.868], [1.012, 12.398, 2.704], [1.798, 6.124, 1.024], [13.624, 5.457, 4.011], [5.005, 6.965, 5.823], [10.35, 12.584, 9.226], [10.4, 0.401, 6.332], [12.085, 7.018, 2.608], [3.816, 6.886, 13.802], [5.949, 10.716, 0.763], [13.116, 2.986, 8.657], [10.049, 10.305, 10.342], [11.111, 6.438, 8.984]], "Se": [[3.592, 10.262, 9.07], [12.816, 2.698, 13.104], [7.842, 3.358, 9.466], [2.931, 6.416, 8.348], [7.604, 4.169, 2.443], [11.651, 10.417, 14.125], [5.885, 10.564, 6.013], [13.823, 0.237, 6.168], [1.667, 5.011, 11.71], [5.03, 4.636, 10.647], [9.035, 3.5, 13.369], [10.015, 5.812, 11.038], [5.17, 3.751, 6.914], [3.903, 7.99, 11.599], [2.892, 9.563, 3.588], [1.726, 12.029, 6.223], [12.687, 13.342, 12.462], [1.669, 3.095, 6.11], [5.14, 4.752, 13.833], [6.6, 7.556, 4.063], [1.993, 0.27, 12.949], [5.848, 8.211, 0.311], [14.228, 1.504, 10.165], [6.482, 12.593, 9.241]], "Si": [[0.684, 6.437, 7.763], [13.328, 5.424, 9.171], [8.149, 2.536, 0.936], [13.902, 2.454, 6.49], [5.447, 0.302, 9.306], [0.434, 8.733, 7.329], [3.009, 7.391, 2.771], [2.921, 12.955, 14.244], [12.503, 1.071, 11.555], [4.95, 11.614, 7.818], [7.917, 10.589, 13.546], [6.196, 4.698, 8.698], [9.437, 5.856, 7.337], [10.86, 7.172, 12.685], [10.949, 1.94, 8.29], [4.031, 9.196, 5.595], [5.268, 7.144, 2.297], [9.586, 9.685, 0.56], [2.427, 9.977, 7.109], [3.501, 13.233, 7.008], [0.11, 13.678, 13.881], [11.496, 9.339, 12.075], [3.294, 6.111, 10.543], [11.008, 3.051, 0.139], [14.033, 6.127, 11.353], [5.502, 4.89, 1.732]], "Te": [[4.67, 0.291, 5.298], [9.397, 7.158, 0.387], [10.195, 1.138, 10.575], [3.568, 13.352, 2.227], [5.826, 1.415, 11.534], [0.98, 11.295, 0.009], [8.838, 12.919, 13.176], [12.076, 12.319, 3.452], [0.087, 3.864, 2.078], [6.076, 1.088, 0.969], [12.048, 3.778, 5.357], [13.608, 9.05, 5.139], [8.218, 1.915, 5.698], [12.979, 12.219, 8.689], [14.027, 8.866, 11.3], [3.791, 3.703, 3.188], [9.088, 12.399, 6.632], [7.811, 9.337, 11.304], [10.196, 1.269, 1.692], [9.967, 6.887, 5.088], [14.102, 7.864, 0.704], [8.604, 10.348, 2.801], [4.729, 11.861, 12.827], [2.968, 0.246, 9.056], [14.025, 0.295, 1.757], [7.22, 6.944, 8.079]]}}, "structure_relaxed_by_dft": {"cubic_cell_side_angstrom": 14.413, "positions_angstrom": {"Ge": [[12.235, 0.556, 4.422], [3.25, 5.948, 4.524], [12.2, 4.899, 1.165], [11.095, 8.841, 8.6], [12.879, 6.111, 13.517], [5.961, 1.614, 7.26], [6.489, 14.004, 13.23], [10.409, 11.059, 4.739], [11.11, 9.042, 6.086], [1.129, 5.426, 5.617], [9.317, 3.479, 7.692], [13.348, 9.689, 8.909], [1.035, 12.255, 2.722], [1.779, 6.078, 0.955], [13.665, 5.487, 4.044], [5.028, 6.947, 5.925], [10.524, 12.633, 9.262], [10.516, 0.457, 6.358], [12.107, 7.037, 2.651], [3.782, 7.062, 13.832], [6.075, 10.823, 0.745], [13.23, 3.038, 8.743], [10.213, 10.334, 10.374], [11.221, 6.448, 9.029]], "Se": [[3.447, 10.394, 9.049], [12.906, 2.582, 13.375], [7.862, 3.308, 9.564], [2.898, 6.453, 8.352], [7.572, 4.259, 2.4], [11.708, 10.45, 14.158], [5.822, 10.54, 6.027], [13.844, 0.27, 6.361], [1.714, 5.088, 11.799], [4.979, 4.635, 10.639], [9.105, 3.356, 13.451], [10.107, 5.796, 11.08], [5.328, 3.932, 6.892], [3.964, 8.079, 11.556], [2.746, 9.534, 3.596], [1.705, 12.093, 6.097], [12.818, 13.376, 12.523], [1.67, 3.129, 6.043], [5.12, 4.909, 13.865], [6.558, 7.668, 4.058], [2.026, 0.247, 13.089], [5.865, 8.315, 0.305], [14.322, 1.574, 10.303], [6.432, 12.671, 9.185]], "Si": [[0.665, 6.465, 7.75], [13.42, 5.459, 9.212], [8.107, 2.556, 0.976], [14.0, 2.506, 6.569], [5.386, 0.306, 9.304], [0.406, 8.755, 7.305], [2.939, 7.403, 2.702], [2.988, 12.978, 14.341], [12.611, 1.087, 11.695], [4.879, 11.676, 7.776], [7.995, 10.694, 13.556], [6.297, 4.769, 8.784], [9.518, 5.852, 7.427], [10.92, 7.173, 12.724], [11.061, 1.953, 8.373], [3.972, 9.118, 5.598], [5.232, 7.245, 2.298], [9.629, 9.74, 0.522], [2.389, 10.02, 7.05], [3.467, 13.305, 6.937], [0.141, 13.67, 13.973], [11.588, 9.329, 12.135], [3.299, 6.19, 10.551], [11.032, 2.982, 0.258], [14.114, 6.126, 11.407], [5.469, 5.007, 1.696]], "Te": [[4.651, 0.413, 5.31], [9.436, 7.205, 0.344], [10.326, 1.14, 10.662], [3.625, 13.193, 2.289], [5.727, 1.408, 11.557], [1.058, 11.295, 14.378], [8.885, 13.033, 13.26], [12.173, 12.403, 3.423], [0.062, 3.908, 2.1], [6.024, 1.105, 0.945], [12.108, 3.781, 5.415], [13.602, 9.112, 5.141], [8.258, 1.944, 5.809], [13.158, 12.233, 8.81], [14.129, 8.836, 11.374], [3.749, 3.763, 3.101], [9.263, 12.464, 6.669], [7.933, 9.417, 11.35], [10.119, 1.295, 1.892], [9.921, 6.882, 5.149], [14.115, 7.841, 0.736], [8.687, 10.498, 2.76], [4.81, 11.93, 12.906], [2.903, 0.229, 9.006], [14.152, 0.168, 1.819], [7.469, 6.982, 8.411]]}}, "run_times": ["melt and quench on a learned NEP in LAMMPS, and an anneal on PET-MAD-S 1.6, 6 runs (100 atoms): 1,034 to 1,222 s each on 4 vCPUs (AMD EPYC, Intel Xeon).", "r²SCAN+rVV10 relaxation in VASP, 6 runs (100 atoms): 442 to 1,194 s each on 16 vCPUs (AMD EPYC, Intel Xeon).", "r²SCAN response to a field in VASP, 4 runs (100 atoms): 940 to 2,595 s each on 16 vCPUs (AMD EPYC, Intel Xeon).", "r²SCAN+rVV10 force constants in VASP, 4 runs (100 atoms): 547 to 782 s each on 16 vCPUs (AMD EPYC, Intel Xeon).", "r²SCAN+rVV10 elastic constants in VASP, 6 runs (100 atoms): 712 to 1,790 s each on 16 vCPUs (AMD EPYC, Intel Xeon).", "HSE06 levels in VASP, 4 runs (100 atoms): 151 to 200 s each on 16 vCPUs (AMD EPYC).", "r²SCAN optical spectrum in VASP, 4 runs (100 atoms): 336 to 923 s each on 16 vCPUs (AMD EPYC, Intel Xeon)."]}